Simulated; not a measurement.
{"title": "Later ligand exchange, on amorphous SiO₂ with 4.1 OH per nm²: first NbF₅ monomer binds at O–H and loses F as HF; and in this step the grafted group loses F as HF to another O–H", "sort": "later ligand exchange", "process": "Steps of this sort occur in a precursor's half-cycle of atomic layer deposition. These molecules and this surface are one of many combinations that were calculated for comparison, and need not be a working process.", "equation": "O–H* + O–NbF₄* → (O)₂NbF₃* + HF", "notation": "A star marks what is bound to the surface. The atoms before a grafted atom count the surface's hydrogens that its ligands have taken, and it may be bonded to more.", "surface": "amorphous SiO₂ with 4.1 OH per nm², carrying the product of O–H* + NbF₅ → O–NbF₄* + HF. Its Nb atom is bonded to one O and one OH of the face's own", "molecules": ["NbF₅, niobium pentafluoride", "HF, hydrogen fluoride"], "series": [{"series": "on amorphous SiO₂ with 4.1 OH per nm²: first MF₅ binds at O–H and loses F as HF; and in this step the grafted group loses F as HF to another O–H", "what_changes": "the central atom M", "here": "Nb"}, {"series": "on amorphous SiO₂ with 4.1 OH per nm²: first NbL₅ binds at O–H and loses L as HL; and in this step the grafted group loses L as HL to another O–H", "what_changes": "the ligand L", "here": "F"}], "method": {"slab": "The slab was cut from a glass that the learned potential PET-MAD-S 1.6 quenched from the melt, and that r²SCAN+rVV10 relaxed to zero stress. Its lower part is held, and the cut bonds there are capped with H or OH. That potential chose which silanols to condense, and annealed the top, and r²SCAN+rVV10 then chose among several forms. This is one patch of 1.5 nm² of one glass, whose sites differ from each other and from other patches'. It has strained small rings, and hollows about 5 Å deep. The first exchange was kept to silanols with another Si's within 3.2 Å, so that a second is in reach. For this record DFT relaxed all but the 34 held atoms of the slab's 105 (NbSi₂₉H₁₁O₆₀F₄), in a periodic cell of 12.05 by 12.04 Å at 91° (1.45 nm²) that is 25 Å high.", "dft": "Plane-wave PAW DFT in our DFT code, with a cutoff of 570 eV (around which the plane waves fade out), the Γ point alone, Gaussian smearing of 0.01 eV and a dipole correction. Each gas is one molecule in a box, at the same cutoff. Structures were converged on r²SCAN+rVV10's own forces, to 0.03 eV/Å unless a doubt says otherwise, by our optimiser, in which a learned potential only chooses the next point. Each energy is then a single point with a search for lower electronic states, magnetic ones included. The values in HSE06-D3(BJ), rev-vdW-DF2, RPBE and ωB97M-V are such single points on r²SCAN+rVV10's structures, and not those methods' own minima or saddles. RPBE has no dispersion term, so can put a state that dispersion binds, as it does a large adsorbed molecule, far too high.", "search": "Paths were searched with the potential PET-MAD (PET-MAD-S 1.6, learned from r²SCAN without spin), with D3(BJ) added. From 18 choices of reacting atoms it relaxed 210 poses with the bonds half made, tried to climb from 32 of them to saddles, and drove the bonds from 20 other starts, and found 27 paths, repeats included. The choices were of these sorts: at an OH bonded to one Nb and one Si, with that group's own hydrogen; at an OH bonded to one Si, with that group's own hydrogen; at an OH bonded to one Nb and one Si, with the proton of a neighbour, an OH bonded to one Si. A second learned potential made 170 further searches for saddles. 9 of the lowest paths were then tried in DFT. The record gives one that runs downhill from the gas if there is one, and otherwise the lowest, preferring those without side reactions. Each saddle has a negative curvature in DFT, and was followed down on both sides. A lower path, or another reaction altogether, may exist.", "clusters": "A value “on a cluster” is the slab's in ωB97M-V, plus the named method's less ωB97M-V's on H9F4NbO3Si2, which is cut from each structure around the reacting atoms, with H on its 7 cut bonds. A gas is its own cluster. Those runs are our DFT code's, all-electron and scalar-relativistic, with the functionals in x2c-TZVPPall with added diffuse functions, and with no counterpoise correction. CCSD(T) is on restricted Hartree–Fock orbitals, with a frozen core and frozen natural orbitals, in x2c-TZVPPall, and MP2 adds the step to x2c-QZVPPall with diffuse functions, without extrapolating. Whatever the cluster leaves out, such as most of a molecule's binding by dispersion, stays the hybrid's. As a test of the cut, the change from r²SCAN+rVV10 to ωB97M-V in the barrier differs by 0.02 eV between cluster and slab, or 1% of that value.", "zero_point_terms": "They are harmonic, from the vibrations of 12 atoms at and around the reacting bonds, with all the others held. Each is for r²SCAN+rVV10's own states, and needn't suit a method whose value is between others.", "warnings": "The optimiser's points go through the program's interface for dynamics, which can warn of a trajectory's energy whenever the search jumps to an unrelated structure. A real change of electronic state at a given structure shows against its single point, and is then listed as a doubt."}, "known_errors": ["This sort of step missed our check against measurements. Against 4 measured apparent activation energies, of silanes with silica's OH and of water with Al–CH₃, with zero-point terms added, r²SCAN+rVV10 was off by 0.27 eV on average (31% of their mean size), and too low in 2. On the same structures the error was 0.26 eV (30%) in HSE06-D3(BJ), 0.28 eV (33%) in rev-vdW-DF2, 0.48 eV (56%) in RPBE. Of 5 differences over 0.3 eV between those cases, r²SCAN+rVV10 had the right sign in 3, and was off by 0.45 eV (55%) on average. One reference was measured in supercritical CO₂, and one is our slope through two measured rates. No barrier of a metal precursor, or on a nitride, was checked. As a rough test of energies, one molecule's ligand exchanges in r²SCAN+rVV10 released this share of a whole cycle's measured heat, which includes the film's condensation: 72% for Al₂O₃.", "In 97 random steps of this kind, searched with one potential, a second search with twice the tries found a path more than 0.1 eV lower, or one with no barrier, in 16, where barriers averaged 0.9 eV. Three slower ones hadn't ended, and neither search can find a mechanism that wasn't among its routes.", "On our structures, mostly of non-metals, VASP's single points repeated 133 of r²SCAN+rVV10's barriers to 0.008 eV on average (1% of their mean size), and 159 reaction energies to 0.012 eV (1%). A finer k-mesh moved such values by under 0.01 eV on average (under 1%), and by 0.17 eV at most.", "Energies are electronic ones, extrapolated to no smearing, with no zero-point, thermal or entropy terms and no spin–orbit coupling. They hold for this slab and coverage, and the slab's size wasn't varied for this case."], "doubts": ["Some of these results are doubtful; see the notes after them."], "reacting_bonds": {"site_and_mechanism": "at an OH bonded to one Nb and one Si, with the proton of a neighbour, an OH bonded to one Si", "bonds_to_form": ["H99–F102"], "bonds_to_break": ["O98–H99"], "pairs_that_the_search_drew_together": ["H97–O98"], "bonds_free_to_break_or_stay": ["Nb101–F102", "O96–H97"]}, "outcome": "One saddle was found on the path. The path's largest rise is from the surface before the step to the products apart.", "values": [{"quantity": "barrier", "definition": "The energy of the saddle less that of the surface before the step.", "eV": {"r²SCAN+rVV10": 1.15, "CCSD(T) on a cluster": 1.07, "HSE06-D3(BJ)": 1.12, "rev-vdW-DF2": 1.13, "RPBE": 1.03, "ωB97M-V": 1.13}, "agreement": "The slab's 4 methods with dispersion span 0.03 eV, or 3% of r²SCAN+rVV10's value.", "zero_point_term_to_add_eV": {"r²SCAN+rVV10": -0.04}}, {"quantity": "reverse barrier", "definition": "The energy of the saddle less that of the path's end.", "eV": {"r²SCAN+rVV10": 0.03, "CCSD(T) on a cluster": 0.02, "HSE06-D3(BJ)": 0.03, "rev-vdW-DF2": 0.03, "RPBE": 0.04, "ωB97M-V": 0.02}, "agreement": "The slab's 4 methods with dispersion span 0.01 eV.", "zero_point_term_to_add_eV": {"r²SCAN+rVV10": -0.01}}, {"quantity": "largest rise", "definition": "Each method's own largest rise from one state to a later one, between the reactants and the products, among the states that it calculated. In r²SCAN+rVV10 it's from the surface before the step to the products apart.", "eV": {"r²SCAN+rVV10": 1.46, "CCSD(T) on a cluster": 1.33, "HSE06-D3(BJ)": 1.3, "rev-vdW-DF2": 1.31, "RPBE": 1.03, "ωB97M-V": 1.39}, "agreement": "The slab's 4 methods with dispersion span 0.16 eV, or 11% of r²SCAN+rVV10's value.", "zero_point_term_to_add_eV": {"r²SCAN+rVV10": -0.11}}, {"quantity": "reaction energy", "definition": "The energy of the products apart less that of the surface before the step. It's negative where the step releases energy. The surface after was relaxed from this path's end, and may not be in its lowest form.", "eV": {"r²SCAN+rVV10": 1.46, "CCSD(T) on a cluster": 1.33, "HSE06-D3(BJ)": 1.3, "rev-vdW-DF2": 1.31, "RPBE": 0.96, "ωB97M-V": 1.39}, "agreement": "The slab's 4 methods with dispersion agree on the sign, and span 0.16 eV, or 11% of r²SCAN+rVV10's value. RPBE, without dispersion, has the same sign as r²SCAN+rVV10.", "zero_point_term_to_add_eV": {"r²SCAN+rVV10": -0.11}}, {"quantity": "reaction energy to the lowest product found", "definition": "The same equation's energy, to the lowest product of a separate search over sites and conformers, which a learned potential proposed and DFT relaxed. No path to that product was calculated. This case's series take this value. Its route or site, before it relaxed: at an OH bonded to one Nb and one Si, with the proton of a neighbour, an OH bonded to one Si. In it O96 is bonded to Si72 and Nb101; H97 is bonded to O98; O98 is bonded to H97, Si74 and Nb101; Nb101 is bonded to F103, O100, O96, F105, F104 and O98. It's the lower of the two in r²SCAN+rVV10, but in RPBE the product of the plain reaction energy lies lower.", "eV": {"r²SCAN+rVV10": 1.16, "HSE06-D3(BJ)": 1.09, "rev-vdW-DF2": 1.1, "RPBE": 1.14, "ωB97M-V": 1.08}, "agreement": "The slab's 4 methods with dispersion agree on the sign, and span 0.08 eV, or 7% of r²SCAN+rVV10's value. RPBE, without dispersion, has the same sign as r²SCAN+rVV10."}, {"quantity": "reaction energy before anything leaves", "definition": "The energy of the path's end less that of the surface before the step.", "eV": {"r²SCAN+rVV10": 1.12, "CCSD(T) on a cluster": 1.05, "HSE06-D3(BJ)": 1.09, "rev-vdW-DF2": 1.1, "RPBE": 0.99, "ωB97M-V": 1.11}, "agreement": "The slab's 4 methods with dispersion agree on the sign, and span 0.03 eV, or 3% of r²SCAN+rVV10's value. RPBE, without dispersion, has the same sign as r²SCAN+rVV10.", "zero_point_term_to_add_eV": {"r²SCAN+rVV10": -0.03}}, {"quantity": "desorption energy of what leaves", "definition": "The energy of the products apart less that of the path's end. It includes the surface's relaxation afterwards, and no barrier to it was searched for.", "eV": {"r²SCAN+rVV10": 0.34, "CCSD(T) on a cluster": 0.29, "HSE06-D3(BJ)": 0.2, "rev-vdW-DF2": 0.21, "RPBE": -0.03, "ωB97M-V": 0.28}, "agreement": "The slab's 4 methods with dispersion agree on the sign, and span 0.14 eV, or 41% of r²SCAN+rVV10's value.", "zero_point_term_to_add_eV": {"r²SCAN+rVV10": -0.08}}], "rate_constants": {"about": "log₁₀ of rates in s⁻¹ over one saddle at one site, by harmonic transition-state theory. Each takes its method's energies, and r²SCAN+rVV10's quantum vibrations of the atoms that the zero-point terms cover, with those under 50 cm⁻¹ raised to that. The spread is that of the methods with dispersion. It isn't the whole error, since tunnelling, other paths, anharmonic motion and the other atoms' entropy are left out. None is given where a barrier is too low for the theory, or from a molecule that the method binds by under 3kT. They haven't been checked against measurements, and aren't rates of growth or etching.", "tables": [{"of": "From the surface before the step over the saddle. The products lie above this saddle, so the whole step can be far slower.", "rates": [{"celsius": 100, "log10_per_second": {"r²SCAN+rVV10": -1.8, "CCSD(T) on a cluster": -0.7, "HSE06-D3(BJ)": -1.4, "rev-vdW-DF2": -1.4, "RPBE": -0.1, "ωB97M-V": -1.5}, "spread_in_decades": 1.1}, {"celsius": 200, "log10_per_second": {"r²SCAN+rVV10": 1.5, "CCSD(T) on a cluster": 2.4, "HSE06-D3(BJ)": 1.8, "rev-vdW-DF2": 1.8, "RPBE": 2.8, "ωB97M-V": 1.7}, "spread_in_decades": 0.9}, {"celsius": 300, "log10_per_second": {"r²SCAN+rVV10": 3.7, "CCSD(T) on a cluster": 4.4, "HSE06-D3(BJ)": 3.9, "rev-vdW-DF2": 3.9, "RPBE": 4.7, "ωB97M-V": 3.8}, "spread_in_decades": 0.7}, {"celsius": 400, "log10_per_second": {"r²SCAN+rVV10": 5.2, "CCSD(T) on a cluster": 5.8, "HSE06-D3(BJ)": 5.4, "rev-vdW-DF2": 5.4, "RPBE": 6.1, "ωB97M-V": 5.3}, "spread_in_decades": 0.6}]}]}, "states": {"about": "All of these are r²SCAN+rVV10's, unless a key names another method. An atom's number is its place in the cell, and a bonded neighbour is any atom within about 1.3 times the sum of the covalent radii, which at a saddle can be a mere contact. Energies count from the surface before the step, with any arriving gas far away. An imaginary wavenumber is from DFT's curvature along a direction that the optimiser's model gave, so its size is a lower limit. Stiff vibrations are the harmonic ones above 1300 cm⁻¹, of the atoms around the reacting bonds alone. A slab's gap and edges are those of the whole thin slab at its k-points, surface states and underside included, so they aren't the material's own. Where a molecule has no bound empty level, its LUMO is a state of its box. The dipole is the whole cell's, and is positive where its positive end is on top.", "in_order": [{"state": "the surface before the step", "is": "a minimum", "energy_eV": 0.0, "lengths_Å": {"H99–F102": 2.01, "O98–H99": 0.96, "H97–O98": 1.6, "Nb101–F102": 1.9, "O96–H97": 1.0}, "stiff_vibrations_per_cm": [3072, 3778], "bonded_neighbours_Å": {"O96": "H97 1.00, Si72 1.65, Nb101 2.29", "H97": "O96 1.00", "O98": "H99 0.96, Si74 1.62", "H99": "O98 0.96", "Nb101": "F104 1.84, F103 1.86, F102 1.90, F105 1.92, O100 1.90, O96 2.29", "F102": "Nb101 1.90"}, "bader_charges_e": {"O96": -1.49, "H97": 0.67, "O98": -1.44, "H99": 0.65, "Nb101": 3.08, "F102": -0.67}, "gap_eV": {"r²SCAN+rVV10": 4.66, "HSE06-D3(BJ)": 5.96}, "band_edges_from_the_vacuum_eV": {"r²SCAN+rVV10": {"highest_filled": -8.72, "lowest_empty": -4.06}, "HSE06-D3(BJ)": {"highest_filled": -9.68, "lowest_empty": -3.72}}, "dipole_e_Å": -0.79}, {"state": "the path's start", "is": "a minimum", "energy_eV": 0.0, "lengths_Å": {"H99–F102": 2.0, "O98–H99": 0.96, "H97–O98": 1.6, "Nb101–F102": 1.9, "O96–H97": 1.0}}, {"state": "the saddle", "is": "a saddle", "energy_eV": 1.15, "lengths_Å": {"H99–F102": 0.93, "O98–H99": 2.99, "H97–O98": 0.97, "Nb101–F102": 2.35, "O96–H97": 1.76}, "angles_deg": {"O98–H99–F102": 75, "Nb101–F102–H99": 115}, "imaginary_wavenumber_per_cm": 213, "stiff_vibrations_per_cm": [3571, 3948], "bonded_neighbours_Å": {"O96": "Si72 1.64, Nb101 1.98", "H97": "O98 0.97", "O98": "H97 0.97, Si74 1.60", "H99": "F102 0.93", "Nb101": "O100 1.85, O96 1.98, F104 1.87, F103 1.87, F105 1.88, F102 2.35", "F102": "H99 0.93, Nb101 2.35"}, "bader_charges_e": {"O96": -1.46, "H97": 0.63, "O98": -1.47, "H99": 0.76, "Nb101": 3.03, "F102": -0.72}, "gap_eV": {"r²SCAN+rVV10": 4.19, "HSE06-D3(BJ)": 5.44}, "dipole_e_Å": -0.52}, {"state": "the path's end", "is": "a minimum", "energy_eV": 1.12, "lengths_Å": {"H99–F102": 0.93, "O98–H99": 3.6, "H97–O98": 0.97, "Nb101–F102": 2.35, "O96–H97": 1.82}, "stiff_vibrations_per_cm": [3659, 3892], "bonded_neighbours_Å": {"O96": "Si72 1.64, Nb101 1.97", "H97": "O98 0.97", "O98": "H97 0.97, Si74 1.60", "H99": "F102 0.93", "Nb101": "O100 1.85, O96 1.97, F104 1.87, F105 1.88, F103 1.89, F102 2.35", "F102": "H99 0.93, Nb101 2.35"}, "bader_charges_e": {"O96": -1.45, "H97": 0.63, "O98": -1.46, "H99": 0.76, "Nb101": 3.03, "F102": -0.72}, "gap_eV": {"r²SCAN+rVV10": 4.14, "HSE06-D3(BJ)": 5.39}, "dipole_e_Å": -0.44}, {"state": "the surface after the step", "is": "a minimum", "lengths_Å": {"H97–O98": 0.96, "O96–H97": 2.53}, "stiff_vibrations_per_cm": [3829], "bonded_neighbours_Å": {"O96": "Si72 1.64, Nb101 1.87", "H97": "O98 0.96", "O98": "H97 0.96, Si74 1.63", "Nb101": "F104 1.85, F105 1.88, F103 1.88, O96 1.87, O100 1.95"}, "bader_charges_e": {"O96": -1.38, "H97": 0.63, "O98": -1.44, "Nb101": 3.02}, "gap_eV": {"r²SCAN+rVV10": 4.57, "HSE06-D3(BJ)": 5.82}, "band_edges_from_the_vacuum_eV": {"r²SCAN+rVV10": {"highest_filled": -8.64, "lowest_empty": -4.07}, "HSE06-D3(BJ)": {"highest_filled": -9.58, "lowest_empty": -3.76}}, "dipole_e_Å": -0.77}, {"state": "the leaving gas", "is": "a molecule of HF", "lengths_Å": {"H99–F102": 0.92}, "stiff_vibrations_per_cm": [4093], "bonded_neighbours_Å": {"H99": "F102 0.92", "F102": "H99 0.92"}, "bader_charges_e": {"H99": 0.72, "F102": -0.72}, "homo_lumo_gap_eV": {"r²SCAN+rVV10": 9.73, "HSE06-D3(BJ)": 10.74}}]}, "structures": {"about": "Positions in Å of the reacting groups and the atoms that hold them, with the vacuum along +z. The slab is periodic in its plane, so two bonded atoms may be printed a cell apart. The minima and saddles are r²SCAN+rVV10's.", "the path's start": "Si72 8.27 6.48 14.72; Si74 7.41 1.84 14.82; O96 8.52 5.13 15.63; H97 7.87 4.38 15.68; O98 7.26 2.94 16.01; H99 7.54 2.77 16.92; O100 11.20 5.49 15.96; Nb101 10.05 4.80 17.30; F102 8.48 4.08 18.11; F103 9.52 6.51 17.82; F104 11.26 4.47 18.64; F105 10.20 3.06 16.50", "the saddle": "Si72 8.25 6.47 14.75; Si74 7.33 1.88 14.83; O96 8.49 5.17 15.70; H97 7.46 3.76 15.91; O98 7.12 2.86 16.08; H99 7.35 4.81 18.35; O100 11.23 5.50 15.91; Nb101 9.91 4.91 17.06; F102 8.10 4.26 18.42; F103 9.31 6.51 17.84; F104 10.89 4.57 18.62; F105 9.87 3.05 16.75", "the path's end": "Si72 8.25 6.47 14.74; Si74 7.34 1.88 14.84; O96 8.50 5.16 15.68; H97 7.38 3.76 15.97; O98 7.13 2.83 16.11; H99 7.84 5.09 18.82; O100 11.21 5.51 15.92; Nb101 9.89 4.88 17.05; F102 8.10 4.27 18.44; F103 9.24 6.44 17.89; F104 10.92 4.60 18.59; F105 9.87 3.02 16.79"}, "notes_on_the_results": {"doubts": ["Another proposed path, which might be lower, came to nothing in DFT. The path has a hump, at which no saddle was found.", "At the saddle none of the step's own bonds is clearly forming or breaking: each is either well beyond a bond's length or little changed by the unstable mode, in which H99 moves most. So it's either a very loose saddle or that of another motion on the way, such as a group's turning. Values that rest on it are this path's, and a better path may lie lower."]}, "run_times": ["search for the lowest product with the learned potential PET-MAD and D3(BJ), 2 runs (105 to 107 atoms): 363 to 609 s each on 16 vCPUs (Intel Xeon).", "first guesses at the step's saddles with the learned potential PET-MAD and D3(BJ), 2 runs (105 to 107 atoms): 335 to 517 s each on 16 vCPUs (AMD EPYC, Intel Xeon).", "relaxations with a learned potential, and not DFT, 2 runs (103 to 105 atoms): 20 to 49 s each on one shared H100.", "checks of the proposed structures with the learned potential PET-MAD and D3(BJ), 3 runs (105 to 107 atoms): 52 to 264 s each on 8 vCPUs (AMD EPYC).", "r²SCAN+rVV10 relaxation in our DFT code, with the learned potential PET-MAD choosing the steps, 11 runs (101 to 105 atoms): 34 to 154 s each on 16 vCPUs (AMD EPYC, Intel Xeon).", "r²SCAN+rVV10 single point in our DFT code, with a search for lower electronic states, 16 runs (101 to 105 atoms): 50 to 291 s each on 16 vCPUs (AMD EPYC, AMD EPYC 9755, Intel Xeon).", "r²SCAN+rVV10 relaxation of a molecule in our DFT code, with the learned potential PET-MAD choosing the steps, 2 runs (2 to 6 atoms): 20 s each on 8 vCPUs (AMD EPYC).", "r²SCAN+rVV10 single point of a molecule in our DFT code, with a search for lower electronic states, 2 runs (2 to 6 atoms): 21 to 29 s each on 8 vCPUs (AMD EPYC, AMD EPYC 9755).", "search for the step's paths with the learned potential PET-MAD and D3(BJ) (105 atoms): 4,473 s on 16 vCPUs (AMD EPYC).", "searches for saddles and their ends with a learned potential, and not DFT, 3 runs (105 atoms): 32 to 265 s each on one shared H100.", "turning groups about their bonds, with no energies: 2 s on 4 vCPUs (AMD EPYC).", "r²SCAN+rVV10 search for saddles and their ends in our DFT code, with the learned potential PET-MAD choosing the steps (105 atoms): 6,339 s on 16 vCPUs (Intel Xeon).", "rev-vdW-DF2 single point in our DFT code, with a search for lower electronic states, 2 runs (103 to 105 atoms): 40 to 52 s each on 16 vCPUs (AMD EPYC).", "RPBE single point in our DFT code, with a search for lower electronic states, 2 runs (103 to 105 atoms): 65 to 101 s each on 16 vCPUs (Intel Xeon).", "HSE06-D3(BJ) single point in our DFT code, with a search for lower electronic states, 2 runs (103 to 105 atoms): 18 to 20 s each on one H100.", "ωB97M-V single point in our DFT code, with a search for lower electronic states, 2 runs (103 to 105 atoms): 28 to 31 s each on one H100.", "rev-vdW-DF2 single point of a molecule in our DFT code, with a search for lower electronic states (2 atoms): 19 s on 8 vCPUs (AMD EPYC).", "RPBE single point of a molecule in our DFT code, with a search for lower electronic states (2 atoms): 12 s on 8 vCPUs (AMD EPYC).", "HSE06-D3(BJ) single point of a molecule in our DFT code, with a search for lower electronic states (2 atoms): 21 s on 8 vCPUs (AMD EPYC).", "ωB97M-V single point of a molecule in our DFT code, with a search for lower electronic states (2 atoms): 46 s on 8 vCPUs (AMD EPYC 9755).", "rev-vdW-DF2 single points on 3 structures in our DFT code, with a search for lower electronic states (105 atoms): 186 s on 16 vCPUs (AMD EPYC 9755).", "RPBE single points on 3 structures in our DFT code, with a search for lower electronic states (105 atoms): 85 s on 16 vCPUs (AMD EPYC).", "HSE06-D3(BJ) single points on 3 structures in our DFT code, with a search for lower electronic states (105 atoms): 45 s on one H100.", "ωB97M-V single points on 3 structures in our DFT code, with a search for lower electronic states (105 atoms): 110 s on one H100.", "r²SCAN+rVV10 force constants by finite differences in our DFT code, 4 runs (103 to 105 atoms): 496 to 1,139 s each on 16 vCPUs (AMD EPYC, Intel Xeon).", "r²SCAN+rVV10 force constants by finite differences in our DFT code (2 atoms): 42 s on 8 vCPUs (AMD EPYC).", "single points of a molecule or a capped cluster in HSE06-D3(BJ), ωB97M-V, r²SCAN+rVV10, in a triple-zeta basis, in our DFT code, 5 runs (2 to 19 atoms): 2 to 34 s each on 8 vCPUs (AMD EPYC, AMD EPYC 9755).", "CCSD(T) of a molecule or a capped cluster in a triple-zeta basis, with MP2 in a quadruple-zeta one, in our DFT code, 4 runs (17 to 19 atoms): 61 to 233 s each on 32 vCPUs (AMD EPYC, Intel Xeon).", "CCSD(T) of a molecule or a capped cluster in a triple-zeta basis, with MP2 in a quadruple-zeta one, in our DFT code (2 atoms): 3 s on 8 vCPUs (AMD EPYC 9755)."]}